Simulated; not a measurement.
{"film": "amorphous Y₂O₃", "gas": "H₂O", "bond": "Y–O", "reaction": "Y–O + H₂O → Y–OH + H–O", "method": "Plane-wave PAW DFT in VASP 6.6.1, at Γ, in fixed periodic cells with one molecule and no spin. The learned potential PET-MAD, with D3(BJ), proposed paths from each bond's roomiest sides, chose the bonds that DFT repeats, and chose the optimiser's steps. r²SCAN+rVV10 converged every minimum and saddle on its own forces at 400 eV, and relaxed down both sides of each saddle. Vibrations, and the energies that an outcome or a doubt quotes, are also at those settings. The other energies are single points at those structures, at 600 eV and with harder PAW datasets for most non-metals, in r²SCAN+rVV10, r²SCAN, rev-vdW-DF2 and PBE0-D3(BJ), of which the last three may prefer other structures. The top and the products were also tried as a triplet and with opposed spins, in r²SCAN+rVV10.", "cells": "The film is modelled by 6 periodic cells, with no surface, which were chosen from 12 for a low energy and a wide gap. First the learned potential PET-MAD-S 1.6 quenched them from the melt at a median of about 600 K/ps, with springs to keep hot anions from pairing. r²SCAN, in an earlier build of our DFT code, then aged each by keeping whichever of over 100 local disturbances lowered it, and r²SCAN+rVV10 relaxed it to zero stress. This record uses 3 of them, with their atoms relaxed again in VASP.", "atoms_in_a_cell": {"O": 63, "Y": 42}, "check_against_measurements": "These reactions missed our check against the literature, which is thin, and covers only H₂O and H₂ at Si–O, Ge–O, Si–Si and Si–N. With zero-point energies, r²SCAN+rVV10's lowest energies of reaction were 0.5 to 1.6 eV under four measured enthalpies, in silica, a sodium silicate and amorphous silicon, with one sign right. That mean error of 1.1 eV, or 530% of their size, misses both our first mark of 35% and the looser 0.3 eV that replaced it. Looking afterwards, we found each measured value between our lowest and typical ones, so these quickly made cells' most strained bonds are probably weaker than those that such measurements see. Only two of three measured orders were right, as H₂ came out harder to free from silicon than from its nitride. Two barriers met their mark of 25% on average, which says little: H₂'s release from silicon was 36% too high, and SiO₂'s typical barrier for H₂O matched a value that a model only extrapolates from the growth of cracks.", "known_errors": "In 14 such reactions of small molecules, all four functionals put the top too low against CCSD(T), by 0.16 to 0.23 eV on average (12 to 18%). So their agreement doesn't bound the error, and a rate may be 10³ to 10⁴ times too high at 25 °C, though tunnelling would raise the true one. Their energies of reaction were 0.03 to 0.05 eV off (4 to 8%). At 26 bonds in films, none of them a sulphide or selenide, our second DFT code agreed in r²SCAN+rVV10 to about 0.01 eV (1 to 2%). So did a 2×2×2 mesh, but for In₂O₃ and silicon's Si–Si, where it was 0.05 to 0.08 eV higher (3 to 13%). The search can miss the molecule's lowest pose near a bond, which leaves a barrier too low. The rest is by the learned potential. In a cell twice as wide, tops moved by 0.05 eV on average (3%) and products by 0.08 eV (13%), mostly down. The choice of random bonds leaves a typical value unsure by about 0.2 eV (11% of a top, and 27% of an energy of reaction), and a lowest value depends on these cells' few most strained bonds. The search is less sure in a film with a metal. In three of six such cases, twice the effort found a top or products 0.3 to 0.4 eV lower (about half the lowest values' mean size). It moved medians by up to 0.4 eV (45% of their mean size) for H₂O, and by up to 1.9 eV (160%) for HBr in Al₂O₃, so a large molecule's typical values in a dense film mean little.", "definitions": "The molecule H–Y splits across one of the film's bonds M–X, to give M–Y and X–H. Here M is Y, X is O, and Y is the molecule's O. At a metal, Y usually ends among several cations, of which M is only one and needn't be the nearest, so a film's different bonds can give much the same products. Energies over the free gas include the strain of making room in a cell of fixed volume, which a surface would spare, and which can outweigh the bonds' own energies in a dense film or for a large molecule. The molecule reacts alone, inside the film. A second molecule, a surface, a charge or a radical can lower the barrier greatly. Other reactions, as where H goes to an atom that isn't bonded to M, weren't searched, and may be easier or end lower. These products too may lie lower once they have moved further apart. The top is the path's highest saddle, and the barrier counts from the lowest minimum found before it, which is usually the intact molecule near the bond or bound to M. Its way through the film to that minimum isn't included, and may be the slower step. The potential also proposed other forms of the molecule and of the products near the path's two ends, and the ways between those and the path weren't followed. The energy of reaction is that of the products' lowest form found. Where the film relaxed lower once the gas was taken away, energies count from that. Rates are for one bond, by harmonic transition-state theory, with no tunnelling or back reaction. Only the molecule, M, X and X's own H vibrate, none more softly than 60 cm⁻¹. A prefactor goes with the barrier as given, and so holds the zero-point term. The rate at 1 bar is the rate once there times the chance that a molecule is there, in equilibrium with an ideal gas, and free energies have each gas at 1 bar. The film needn't last at these temperatures.", "search": "The cells have 736 such bonds. The potential searched 24 at random, and 24 more whose tops or products were their cell's lowest in a quicker look at the rest. At the random ones it found products that didn't last at 7, other bonds reacting too or instead at 6, the molecule splitting at another bond first at 3, a saddle at 3, no path at 3 and the molecule falling apart once it was put there at 2. Those counts aren't DFT's.", "summary_eV": {"the lowest top over the free gas": {"note": "Of the 5 bonds studied, the molecule falls apart with no barrier once it's put there at 1 and falls apart from a start with the bond already open at 3. The lowest start from which it falls apart lies about 1.1 eV under the free gas, in r²SCAN+rVV10."}, "the barrier at the bond with the lowest top": {"note": "Of the 5 bonds studied, the molecule falls apart with no barrier once it's put there at 1 and falls apart from a start with the bond already open at 3."}, "the lowest energy of reaction": {"r²SCAN+rVV10": -1.6, "r²SCAN": -1.33, "rev-vdW-DF2": -1.32, "PBE0-D3(BJ)": -1.47, "note": "M and X stay bonded."}, "a typical top over the free gas": {"note": "Of the 3 typical bonds studied, the molecule falls apart with no barrier once it's put there at 1 and falls apart from a start with the bond already open at 1."}, "a typical barrier": {"note": "None is given at a metal, where it would mostly measure dragging a bound molecule from another cation to a crowded bond."}, "a typical energy of reaction": {"r²SCAN+rVV10": -0.85, "r²SCAN": -0.59, "rev-vdW-DF2": -0.59, "PBE0-D3(BJ)": -0.8, "note": "It's over 3 bonds. The potential found a path of this reaction's own at only 5 of 24 random bonds. M and X stay bonded at 3 of them."}}, "methods_agree_on": {"the sign of the lowest energy of reaction": true, "the sign of a typical energy of reaction": true, "the order of their energies of reaction": false}, "bonds": [{"cell": 1, "atoms_M_and_X": [81, 62], "chosen_for": "being typical", "outcome": "Once put beside the bond, the molecule falls apart with no barrier. It was let go from a structure that the potential had relaxed with the molecule held together, which is no minimum, and which r²SCAN+rVV10 at 400 eV puts about 0.6 eV over the free gas. The products' lowest form is 1.88 eV under the path's own end. M and X stay bonded in the products.", "over_the_free_gas_and_the_bare_film_eV": {"products": {"r²SCAN+rVV10": -1.47, "r²SCAN": -1.19, "rev-vdW-DF2": -1.19, "PBE0-D3(BJ)": -1.33}}, "r²SCAN+rVV10": {"zero-point_energies_to_add_eV": {"products": 0.11}, "bare_film": {"M's_neighbours_Å": "O 2.17, O 2.18, O 2.26, O 2.28, O 2.38, O 2.68", "X's_neighbours_Å": "Y 2.18, Y 2.26, Y 2.29, Y 2.40, Y 2.67", "angles_at_X_from_M_degrees": [85, 103, 118, 150], "distances_Å": {"M–X": 2.18}, "Bader_charges": {"M": 2.16, "X": -1.44}, "gap_at_Γ_eV": {"r²SCAN+rVV10": 4.28, "PBE0-D3(BJ)": 6.05}}, "products": {"distances_Å": {"M–X": 2.29, "M–Y": 2.38, "Y–H": 3.4, "X–H": 1.01}, "Bader_charges": {"M": 2.18, "X": -1.43, "Y": -1.4, "H": 0.63}, "Y's_neighbours_Å": "H 0.99, Y 2.28, Y 2.37, Y 2.38, Y 2.80", "other_bonds_changed": {"made": {"O–Y": 1, "Y–O(Y)": 2}, "parted": {"O–Y": 1}}, "gap_at_Γ_eV": {"r²SCAN+rVV10": 4.38, "PBE0-D3(BJ)": 6.15}}, "atoms_about_M_in_the_products_Å": "Y(M) 0.00 0.00 0.00; O 1.85 -0.13 -1.25; O 1.56 0.87 1.36; H -0.18 -2.25 -0.27; O(X) -2.24 -0.37 0.31; O -0.73 2.20 0.53; O -0.02 -1.90 1.43; O(Y) -0.61 -2.01 -1.13; O -1.20 0.73 -2.05; H(H) -2.42 -0.46 1.30; Y -2.67 1.85 -0.45; Y -2.67 -1.32 -2.09; Y -2.17 -2.84 1.05; O -3.05 -1.41 2.46; O -4.07 0.49 -1.67; O -4.09 1.44 1.06; Y -0.26 -3.89 -2.36; O -3.84 -2.42 -0.62; O -1.52 -2.57 -3.62; O -1.20 -4.53 -0.28; Y -4.70 -0.53 0.34", "rates": {"25 °C": {"free_energy_of_reaction_eV": -0.9}, "400 °C": {"free_energy_of_reaction_eV": -0.24}, "900 °C": {"free_energy_of_reaction_eV": 0.6}}}}, {"cell": 1, "atoms_M_and_X": [90, 25], "chosen_for": "low products and being typical", "outcome": "The path has one saddle. The products' lowest form is 0.94 eV under the path's own end. M and X stay bonded in the products.", "over_the_free_gas_and_the_bare_film_eV": {"before the top": {"r²SCAN+rVV10": 0.38, "r²SCAN": 0.63, "rev-vdW-DF2": 0.56, "PBE0-D3(BJ)": 0.36}, "top": {"r²SCAN+rVV10": 0.83, "r²SCAN": 1.08, "rev-vdW-DF2": 0.98, "PBE0-D3(BJ)": 0.86}, "products": {"r²SCAN+rVV10": -1.6, "r²SCAN": -1.33, "rev-vdW-DF2": -1.32, "PBE0-D3(BJ)": -1.47}}, "barrier_eV": {"r²SCAN+rVV10": 0.45, "r²SCAN": 0.45, "rev-vdW-DF2": 0.42, "PBE0-D3(BJ)": 0.51}, "r²SCAN+rVV10": {"zero-point_energies_to_add_eV": {"before the top": 0.07, "top": 0.01, "products": 0.09}, "top's_imaginary_wavenumber_with_the_rest_of_the_film_held_per_cm": 549, "bare_film": {"M's_neighbours_Å": "O 2.22, O 2.27, O 2.33, O 2.37, O 2.42, O 2.74, O 2.81", "X's_neighbours_Å": "Y 2.21, Y 2.21, Y 2.27, Y 2.46", "angles_at_X_from_M_degrees": [93, 123, 133], "distances_Å": {"M–X": 2.27}, "Bader_charges": {"M": 2.25, "X": -1.45}, "gap_at_Γ_eV": {"r²SCAN+rVV10": 4.28, "PBE0-D3(BJ)": 6.05}}, "before the top": {"distances_Å": {"M–X": 2.3, "M–Y": 2.4, "Y–H": 1.06, "X–H": 2.53}, "Bader_charges": {"M": 2.26, "X": -1.44, "Y": -1.38, "H": 0.61}, "Y's_neighbours_Å": "H 1.05, H 1.06, Y 2.40, Y 2.49, Y 2.86", "other_bonds_changed": {"made": {"Y–O(Y)": 1}, "parted": {"O–Y": 1}}, "gap_at_Γ_eV": {"r²SCAN+rVV10": 4.24, "PBE0-D3(BJ)": 6.0}}, "top": {"distances_Å": {"M–X": 2.38, "M–Y": 2.44, "Y–H": 1.15, "X–H": 1.32}, "Bader_charges": {"M": 2.24, "X": -1.43, "Y": -1.37, "H": 0.6}, "other_bonds_changed": {"made": {"Y–O(Y)": 1}, "parted": {"O–Y": 1}}, "gap_at_Γ_eV": {"r²SCAN+rVV10": 4.14, "PBE0-D3(BJ)": 5.91}}, "products": {"distances_Å": {"M–X": 2.29, "M–Y": 2.76, "Y–H": 4.17, "X–H": 1.01}, "Bader_charges": {"M": 2.23, "X": -1.44, "Y": -1.44, "H": 0.61}, "Y's_neighbours_Å": "H 0.99, Y 2.41, Y 2.46, Y 2.46, Y 2.76", "other_bonds_changed": {"made": {"O–Y": 5, "Y–O(Y)": 3}, "parted": {"O–Y": 4, "O–Y(M)": 1}}, "gap_at_Γ_eV": {"r²SCAN+rVV10": 4.21, "PBE0-D3(BJ)": 6.0}}, "atoms_about_M_at_the_top_Å": "Y(M) 0.00 0.00 0.00; O 0.98 -1.78 0.77; H(H) -1.24 1.82 -0.30; O(X) -2.15 0.88 -0.52; O 1.69 1.04 1.33; O(Y) -0.34 2.41 0.13; O 1.05 1.44 -1.67; O -1.27 -0.06 2.18; O 0.74 -1.18 -2.12; O -1.78 -1.87 -0.26; H -0.87 2.81 0.90; Y 2.10 2.66 -0.02; Y -3.13 -0.96 1.23; Y -0.18 2.91 -2.60; Y -3.65 0.04 -1.99; O -2.02 3.30 1.73; O -2.04 3.60 -1.35; Y -3.48 2.66 0.17; O 1.05 4.63 0.90; Y -0.86 5.21 -0.25", "rates": {"25 °C": {"log10_prefactor_per_s": 13.7, "log10_rate_once_there_per_s": 6.1, "log10_rate_at_1_bar_per_s": -9.2, "its_range_over_the_methods": [-13.4, -9.2], "free_energy_of_reaction_eV": -1.06}, "400 °C": {"log10_prefactor_per_s": 13.4, "log10_rate_once_there_per_s": 10.1, "log10_rate_at_1_bar_per_s": -1.7, "its_range_over_the_methods": [-3.6, -1.7], "free_energy_of_reaction_eV": -0.43}, "900 °C": {"log10_prefactor_per_s": 13.4, "log10_rate_once_there_per_s": 11.5, "log10_rate_at_1_bar_per_s": 0.9, "its_range_over_the_methods": [-0.1, 0.9], "free_energy_of_reaction_eV": 0.37}}}}, {"cell": 2, "atoms_M_and_X": [93, 59], "chosen_for": "being typical", "outcome": "With the bond already open, the molecule falls apart. It was let go from a structure that the potential had relaxed with the molecule held together, which is no minimum, and which r²SCAN+rVV10 at 400 eV puts about 1.0 eV over the free gas. M and X stay bonded in the products.", "over_the_free_gas_and_the_bare_film_eV": {"products": {"r²SCAN+rVV10": 0.53, "r²SCAN": 0.76, "rev-vdW-DF2": 0.73, "PBE0-D3(BJ)": 0.42}}, "r²SCAN+rVV10": {"zero-point_energies_to_add_eV": {"products": 0.11}, "bare_film": {"M's_neighbours_Å": "O 2.11, O 2.22, O 2.26, O 2.33, O 2.49", "X's_neighbours_Å": "Y 2.31, Y 2.32, Y 2.36, Y 2.49", "angles_at_X_from_M_degrees": [102, 114, 115], "distances_Å": {"M–X": 2.49}, "Bader_charges": {"M": 2.18, "X": -1.48}, "gap_at_Γ_eV": {"r²SCAN+rVV10": 4.14, "PBE0-D3(BJ)": 5.94}}, "products": {"distances_Å": {"M–X": 2.96, "M–Y": 2.49, "Y–H": 1.53, "X–H": 0.99}, "Bader_charges": {"M": 2.17, "X": -1.44, "Y": -1.41, "H": 0.62}, "Y's_neighbours_Å": "H 1.00, Y 2.23, Y 2.46, Y 2.49", "other_bonds_changed": {"made": {"Y–O(Y)": 2}}, "gap_at_Γ_eV": {"r²SCAN+rVV10": 3.94, "PBE0-D3(BJ)": 5.74}}, "atoms_about_M_in_the_products_Å": "Y(M) 0.00 0.00 0.00; O 1.56 -1.22 0.79; O 0.56 1.98 0.60; O 0.30 0.34 -2.18; O -1.94 0.61 1.04; H(H) -0.92 -2.14 0.48; O(Y) -0.75 -1.49 1.85; H -0.68 -0.72 2.48; O(X) -1.33 -2.63 -0.28; O -0.07 0.27 3.50; Y 1.42 -1.94 2.91; Y -3.54 -1.95 -0.94; Y -2.08 -3.26 2.12; O -2.46 -2.72 -2.72; Y -0.78 -4.03 -2.08; O -0.13 -3.57 3.30; O -2.72 -1.78 3.97", "rates": {"25 °C": {"free_energy_of_reaction_eV": 1.09}, "400 °C": {"free_energy_of_reaction_eV": 1.74}, "900 °C": {"free_energy_of_reaction_eV": 2.57}}}}, {"cell": 2, "atoms_M_and_X": [94, 16], "chosen_for": "a low top", "outcome": "With the bond already open, the molecule falls apart. It was let go from a structure that the potential had relaxed with the molecule held together, which is no minimum, and which r²SCAN+rVV10 at 400 eV puts about 1.1 eV under the free gas. In the settled film from which these energies count, M and X have parted with no gas.", "over_the_free_gas_and_the_bare_film_eV": {"products": {"r²SCAN+rVV10": -1.26, "r²SCAN": -1.0, "rev-vdW-DF2": -1.04, "PBE0-D3(BJ)": -1.22}}, "r²SCAN+rVV10": {"zero-point_energies_to_add_eV": {"products": 0.05}, "film_relaxed_lower_by_eV": 0.03, "bare_film": {"M's_neighbours_Å": "O 2.11, O 2.13, O 2.20, O 2.29, O 2.29", "X's_neighbours_Å": "Y 2.15, Y 2.16, Y 2.21", "angles_at_X_from_M_degrees": [81, 89, 136], "distances_Å": {"M–X": 3.91}, "Bader_charges": {"M": 2.15, "X": -1.44}, "gap_at_Γ_eV": {"r²SCAN+rVV10": 4.19, "PBE0-D3(BJ)": 5.98}}, "products": {"distances_Å": {"M–X": 4.06, "M–Y": 2.35, "Y–H": 1.31, "X–H": 1.11}, "Bader_charges": {"M": 2.16, "X": -1.44, "Y": -1.37, "H": 0.64}, "Y's_neighbours_Å": "H 0.97, Y 2.35, Y 2.45", "other_bonds_changed": {"made": {"O–Y": 1, "O–Y(M)": 1, "Y–O(Y)": 1}, "parted": {"O–Y": 1}}, "gap_at_Γ_eV": {"r²SCAN+rVV10": 4.2, "PBE0-D3(BJ)": 5.99}}, "atoms_about_M_in_the_products_Å": "Y(M) 0.00 0.00 0.00; O -1.61 1.23 0.72; O 0.63 1.13 -1.72; O 0.65 -1.13 1.79; O 0.87 -1.73 -1.29; O(Y) -1.63 -1.64 0.39; O 1.64 1.48 0.80; H -2.38 -1.04 0.56; H(H) -1.99 -2.41 -0.61; Y -1.42 -2.67 2.60; O(X) -2.33 -2.97 -1.50; O -3.01 -0.81 2.65; Y -0.32 -3.44 -2.47; Y -3.60 -1.34 -2.43; O -2.60 -4.39 1.26; Y -3.82 -4.37 -0.60; O -5.17 -3.06 -2.34", "rates": {"25 °C": {"free_energy_of_reaction_eV": -0.75}, "400 °C": {"free_energy_of_reaction_eV": -0.11}, "900 °C": {"free_energy_of_reaction_eV": 0.71}}}}, {"cell": 3, "atoms_M_and_X": [95, 32], "chosen_for": "a low top", "outcome": "With the bond already open, the molecule falls apart. It was let go from a structure that the potential had relaxed with the molecule held together, which is no minimum, and which r²SCAN+rVV10 at 400 eV puts about 0.9 eV under the free gas. ", "over_the_free_gas_and_the_bare_film_eV": {"products": {"r²SCAN+rVV10": -1.37, "r²SCAN": -1.13, "rev-vdW-DF2": -1.14, "PBE0-D3(BJ)": -1.4}}, "r²SCAN+rVV10": {"zero-point_energies_to_add_eV": {"products": 0.1}, "bare_film": {"M's_neighbours_Å": "O 2.19, O 2.22, O 2.22, O 2.25, O 2.32, O 2.83", "X's_neighbours_Å": "Y 2.14, Y 2.20, Y 2.32", "angles_at_X_from_M_degrees": [96, 131], "distances_Å": {"M–X": 2.32}, "Bader_charges": {"M": 2.19, "X": -1.45}, "gap_at_Γ_eV": {"r²SCAN+rVV10": 4.2, "PBE0-D3(BJ)": 5.98}}, "products": {"distances_Å": {"M–X": 3.42, "M–Y": 2.4, "Y–H": 1.47, "X–H": 1.02}, "Bader_charges": {"M": 2.19, "X": -1.45, "Y": -1.36, "H": 0.66}, "Y's_neighbours_Å": "H 0.97, Y 2.29, Y 2.40", "other_bonds_changed": {"made": {"O(X)–Y": 1, "Y–O(Y)": 1}}, "gap_at_Γ_eV": {"r²SCAN+rVV10": 4.28, "PBE0-D3(BJ)": 6.05}}, "atoms_about_M_in_the_products_Å": "Y(M) 0.00 0.00 0.00; O 1.03 -1.73 0.75; O -1.32 -1.11 -1.34; O 0.97 1.67 -1.08; O -1.91 0.09 1.14; O(Y) 1.04 0.72 2.05; H 0.47 0.26 2.70; O 1.61 -1.00 -2.01; H(H) 0.67 2.10 1.76; O(X) 0.37 3.05 1.51; Y -0.20 3.62 -0.60; Y 3.12 1.31 2.78; Y -1.35 3.33 2.90; O 0.98 5.25 0.06; O 2.46 3.26 3.79; Y 1.75 4.88 2.22; O 0.00 4.83 3.82", "rates": {"25 °C": {"free_energy_of_reaction_eV": -0.82}, "400 °C": {"free_energy_of_reaction_eV": -0.17}, "900 °C": {"free_energy_of_reaction_eV": 0.66}}}}], "run_times": ["r²SCAN+rVV10 relaxation of the film alone, in VASP, 3 runs (105 atoms): 367 to 1,310 s each on 16 vCPUs (AMD EPYC, Intel Xeon).", "a search for the reaction's paths with the learned potential PET-MAD and D3(BJ), 3 runs (108 atoms): 4,007 to 5,976 s each on 8 vCPUs (AMD EPYC, Intel Xeon).", "r²SCAN+rVV10 search for the saddle and its two sides, in VASP, with the learned potential PET-MAD choosing the steps, 5 runs (108 atoms): 734 to 5,469 s each on 16 vCPUs (AMD EPYC).", "r²SCAN+rVV10 relaxation of the products, in VASP, with the learned potential PET-MAD choosing the steps, 5 runs (108 atoms): 389 to 739 s each on 16 vCPUs (AMD EPYC, Intel Xeon).", "single points in r²SCAN+rVV10, then rev-vdW-DF2, then r²SCAN, then PBE0-D3(BJ), in VASP, 12 runs (3 to 108 atoms): 158 to 4,551 s each on 16 vCPUs (AMD EPYC, Intel Xeon).", "r²SCAN+rVV10 vibrations of the reacting atoms, by finite differences, in VASP, 12 runs (105 to 108 atoms): 1,203 to 4,481 s each on 16 vCPUs (AMD EPYC, Intel Xeon).", "r²SCAN+rVV10 single points with no spin, opposed spins and as a triplet, in VASP, 6 runs (108 atoms): 934 to 3,877 s each on 16 vCPUs (AMD EPYC, Intel Xeon).", "r²SCAN+rVV10 relaxation of the film once the gas is taken out, in VASP, with the learned potential PET-MAD choosing the steps, 5 runs (105 atoms): 515 to 1,162 s each on 16 vCPUs (AMD EPYC).", "r²SCAN+rVV10 relaxation and vibrations of the free gas, in VASP (3 atoms): 507 s on 16 vCPUs (Intel Xeon)."]}